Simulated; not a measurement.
{"formula": "RbMnP3O9", "space_group": "Pnma", "property": "refractive index and optical absorption", "method": {"name": "r²SCAN+U by independent particles, moved to HSE06's gap, without excitons, local fields, phonons or spin–orbit coupling", "program": "dft", "known_error": "We have no test on magnets, and in our tests on 54 other crystals with direct gaps over 1.2 eV, it missed the refractive index measured below the gap by 3% on average."}, "notes": ["In a magnet one shift for all transitions is crude, and those within an ion's own shell, which colour many such crystals, are missing.", "The onsets share the error of HSE06's gap. We have no test on such salts of divalent manganese, and in our tests on ten ionic halides without moments, to which it gave 4 to 6 eV, HSE06 was 1.1 to 2.6 eV narrower than the measured band gap.", "The remaining notes are on the crystal's structure and ground state.", "In our tests on oxides of divalent Mn or Ni, the gap in r²SCAN with a U was mostly too narrow, by up to 1.8 eV.", "r²SCAN+U can choose the wrong magnetic order, or give one to a crystal that really has none."], "caution": "The crystal's structure or ground state is in some doubt; see the notes after the results.", "structure": {"cell": {"a": 9.477, "b": 7.371, "c": 12.204}, "sites": [["Rb", "4c", 0.0973, 0.25, 0.085], ["Mn", "4c", 0.4856, 0.25, 0.7161], ["P", "4c", 0.202, 0.25, 0.5446], ["P", "8d", 0.2464, 0.0472, 0.3488], ["O", "4c", 0.0974, 0.25, 0.6337], ["O", "4c", 0.2913, 0.25, 0.312], ["O", "4c", 0.3568, 0.25, 0.5672], ["O", "8d", 0.1199, 0.0531, 0.8698], ["O", "8d", 0.1427, 0.5224, 0.2682], ["O", "8d", 0.1673, 0.0817, 0.4636]], "relaxed_in": "r²SCAN+U (U = 1.7 eV on Mn)", "starting_structure": "a calculated one from the Materials Cloud three-dimensional crystals database, as copied in the data set Massive Atomic Diversity"}, "values": {"refractive_index_at_long_wavelengths": 1.55, "electronic_permittivity": 2.39, "refractive_index_at_589_nm": 1.56, "refractive_index_at_589_nm_by_polarisation": {"along a": 1.57, "along b": 1.54, "along c": 1.56}, "birefringence_at_long_wavelengths": 0.023, "birefringence_at_589_nm": 0.024, "abbe_number": 74, "onset_of_direct_absorption_at_1_per_μm_eV": 6.55, "onset_above_band_gap_eV": 1.14, "onset_of_direct_absorption_at_10_per_μm_eV": 8.46, "direct_absorption_at_589_nm_per_μm": 0, "efficiency_of_an_ideal_solar_cell_0.5_μm_thick_by_direct_absorption_percent": 0.0}, "ground_state": {"method": "r²SCAN+U", "program": "dft", "energy_above_hull_meV_per_atom": 0, "magnetic_order": "antiferromagnetic", "kind_of_order_is_decided_in_this_method": false}, "notes_on_the_results": {"notes": ["Every transition is moved up by 0.99 eV, which makes the least direct gap 5.43 eV, as in HSE06. The band gap in HSE06 is 5.41 eV, and without phonons nothing is absorbed between the two.", "The transition across r²SCAN+U's least direct gap, at Γ, is forbidden or nearly so: its Kane energy 2|p|²/m is under 0.01 eV. The first transition at that point whose mean Kane energy is 1 eV or more lies 2.72 eV higher.", "Direct absorption that is under 1 per μm, but can still matter in a thick piece, begins at the least direct gap of 5.43 eV.", "Some polarisation reaches 1 per μm at 6.37 eV, and at 6.72 eV all of them do, a spread of 0.35 eV. By axis, it is first reached at 6.72 eV along a, 6.47 eV along b and 6.37 eV along c.", "Up to 12 eV, the mean ε₂, smoothed by 0.1 eV, has a peak of 2.8 at 10.9 eV.", "The remaining notes are on the crystal's structure and ground state.", "The magnetic order is undecided, since the lowest states are too close to rank with confidence.", "The gap depends on the order: in r²SCAN+U and on the same k-points, another state, with a net moment of 2.5 μB per formula unit, has a gap that is 0.08 eV narrower."]}, "run_times": {"this_property": ["HSE06 single point with band energies (56 atoms, 8 k-points, bands at 4 k-points, spin-polarised): 67 s on 32 vCPUs (AMD EPYC).", "r²SCAN+U single point with independent-particle optics (56 atoms, 54 k-points, 383 bands, k·p interpolation between the k-points, spin-polarised): 4.1 min on 16 vCPUs (AMD EPYC).", "r²SCAN+U single point with independent-particle optics (56 atoms, 54 k-points, 1 k-point for the optics, 119 empty bands, spin-polarised): 3.6 min on 16 vCPUs (AMD EPYC).", "Together these used 2.6 vCPU-hours."]}}